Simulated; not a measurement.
{"formula": "SrMnNiAs2", "space_group": "I-4m2", "property": "band gap", "method": {"name": "HSE06, without phonons or spin–orbit coupling", "program": "dft", "known_error": "In our tests HSE06 and r²SCAN disagreed on which magnets are half-metals, as on Co₂MnSi and Co₂FeSi, and we have no test of one spin's gap against measurement."}, "notes": ["The run keeps the crystal's symmetry, so it could miss a gap that needs orbitals or charges to order.", "HSE06 exaggerates a metal's splitting of the spins, and can make a half-metal of one that really has no such gap, or no moments.", "The remaining notes are on the crystal's structure and ground state.", "r²SCAN can give a metal moments that are too large, or that the real one lacks, and can choose the wrong order."], "caution": "The crystal's structure or ground state is in some doubt; see the notes after the results.", "structure": {"cell": {"a": 4.023, "c": 12.23}, "sites": [["Sr", "2a", 0, 0, 0], ["Mn", "2c", 0, 0.5, 0.25], ["Ni", "2d", 0, 0.5, 0.75], ["As", "4e", 0, 0, 0.3605]], "relaxed_in": "r²SCAN", "starting_structure": "a calculated one from the Open Quantum Materials Database"}, "values": {"band_gap_eV": 0.0, "gap_of_one_spin_eV": 1.13}, "ground_state": {"method": "r²SCAN", "program": "dft", "energy_above_hull_meV_per_atom": 55, "band_gap_eV": 0.0, "magnetic_order": "ferrimagnetic", "kind_of_order_is_decided_in_this_method": false}, "notes_on_the_results": {"notes": ["It is a half-metal in HSE06: the minority spin has a gap of 1.13 eV, with the Fermi level about 0.3 eV above the gap's lower edge.", "In r²SCAN it isn't a half-metal.", "The remaining notes are on the crystal's structure and ground state.", "The magnetic order is undecided, since the lowest states are too close to rank with confidence."]}, "run_times": {"this_property": ["HSE06 single point with band energies (5 atoms, 147 k-points, bands at 9 k-points, spin-polarised): 34 s on 16 vCPUs (AMD EPYC).", "HSE06 single point (5 atoms, 147 k-points, spin-polarised): 19 s on 16 vCPUs (AMD EPYC).", "Together these used 14 vCPU-minutes."]}}